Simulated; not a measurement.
{"material": "Cmcm BaPd(010) on I4/mcm Ta₂Ni(110)", "family": "joints between two conductors", "design": {"substrate": "Ta2Ni", "film": "BaPd", "fit": 1}, "method": "One abrupt interface between two stoichiometric slabs in vacuum, at 0 K, with the film strained to the substrate. Indices are on the axes of each space group's standard setting. Each crystal was relaxed beforehand in r²SCAN+rVV10 in VASP. The learned potential PET-MAD ranked its faces and endings, and with D3 chose the arrangement, and but for magnetic metals and some other magnets set the film's thinning and inner displacements and each slab's far face, which DFT holds as they are. r²SCAN+rVV10 in our DFT code (PAW, 480 eV, dipole correction) relaxed up to 6 Å on each side of the interface, and the same atoms of each slab alone, for up to three pairs of endings. The values are those of the pair with the highest work of separation less the cost of its two cuts, which is the potential's less what the bare slabs gain in DFT.", "check_against_measurements": {"summary": "The works were compared with published values for 30 pairs. The 6 pairs of solid elements, whose values rest on estimated surface energies, were 0.27 J/m² off (root mean square), but the 24 of a metal on a carbide, nitride or boride, mostly measured as liquid drops and then raised by 28% (the median by which the solid metals' calculated surface energies exceed their liquids' measured surface tensions), were 1.3 J/m² too high on average, and their differences hardly beat predicting none (1.15 against 1.26 J/m²). The work functions of 41 faces, nearly all of elements, were 0.31 eV off, and 0.11 eV too low on average. Works between other compounds, and the distance, are unchecked. About a fifth of the library was added after this comparison: most of its magnets, ordered alloys and semimetals, every crystal of over 24 atoms, and those with Pr, Nd or a noble gas.", "properties": {"work of separation": {"bar": "missed, with an error in a change of 1.18 J/m², against a bar of 0.45 and 1.44 for predicting no change", "least_change_taken_as_resolved": "1.45 J/m²"}, "contact potential": {"bar": "missed, with an error in a change of 0.41 eV, against a bar of 0.30 and 0.82 for predicting no change", "least_change_taken_as_resolved": "0.45 eV"}}}, "warnings": ["Nothing tests how far the two crystals would react in time, or whether this interface could be grown. Other faces, endings or oxygen contents can give very different values."], "substrate": {"formula": "Ta2Ni", "space_group": "I4/mcm", "lattice_lengths_A": [6.167, 6.167, 4.831], "face": "(110)", "cells_in_the_ending": 1, "outer_planes_before_relaxing": "Ta₂, Ta at 1.4 Å, Ni₂ at 2.2 Å, Ta at 3.0 Å", "on_the_relaxed_bare_face": "each element's outermost atom lies at a depth of 0.0 Å for Ta and 2.1 Å for Ni", "bare_work_function_eV": 3.97}, "film": {"formula": "BaPd", "space_group": "Cmcm", "lattice_lengths_A": [4.395, 11.812, 4.611], "face": "(010)", "cells_in_the_ending": 1, "outer_planes_before_relaxing": "Ba, Pd at 0.8 Å, Pd at 2.5 Å", "on_the_relaxed_bare_face": "each element's outermost atom lies at a depth of 0.0 Å for Ba and 1.0 Å for Pd", "note": "The lattice lengths are the unstrained crystal's, and the bare levels the strained film's.", "bare_work_function_eV": 2.16}, "fit": "2 cells of BaPd(010) on 2 of Ta₂Ni(110), with [001] along [001], in 42.1 Å² and 52 atoms; the film is strained by +4.8% and −0.8% in the plane and −2.8% along its normal", "values": {"work_of_separation_J_per_m2": 2.08, "shortest_distance_across_A": 2.73, "contact_potential_eV": -1.81}, "standard_errors": {}, "definitions": {"work_of_separation_J_per_m2": "The energy to part the interface into two relaxed slabs, with the film still strained.", "shortest_distance_across_A": "The shortest distance between an atom of the substrate and one of the film.", "contact_potential_eV": "The film's work function less the substrate's, on the bare faces that join."}, "search": ["the learned potential PET-MAD, with D3's dispersion, relaxed 30 placings of 3 pairs of endings, and has a work of separation of 2.24 J/m² for this one", "Ta₂Ni ends, before relaxing and in one cell of its face, in Ta₂, Ta at 1.4 Å, Ni₂ at 2.2 Å, Ta at 3.0 Å", "BaPd ends, before relaxing and in one cell of its face, in Ba, Pd at 0.8 Å, Pd at 2.5 Å"], "other_endings": ["in the same DFT with Ta₂Ni ending in Ta, Ni₂ at 0.8 Å, Ta at 1.6 Å, Ta₂ at 3.0 Å, which ranks 0.08 J/m² behind: contact potential −1.84 eV and work of separation 1.99 J/m², with a bare work function of 4.00 eV for Ta₂Ni and Pd–Ta nearest across (its joined cell's furthest atom, of Pd, moved 2.14 Å; less sure, for a rearranged joined cell)", "in the same DFT with Ta₂Ni ending in Ni₂, Ta at 0.8 Å, Ta₂ at 2.2 Å, which ranks 0.30 J/m² behind: contact potential −2.20 eV and work of separation 1.96 J/m², with a bare work function of 4.36 eV for Ta₂Ni and Pd–Ni nearest across (its joined cell's furthest atom, of Ba, moved 0.36 Å)"], "bonding": "shortest distance across 2.73 Å (Pd–Ta, the film's atom first); contacts within 1.17 times their covalent radii and 0.7 Å of both atoms' shortest: Pd–Ta 9.5 per nm² at 2.73–2.81 Å, Ba–Ta 14.2 per nm² at 3.29–3.81 Å", "structure": {"cell_A": [[4.831, 0.0, 0.0], [0.0, 8.721, 0.0], [0.0, 0.0, 35.84]], "symbols": "Ta Ni Ni Ta Ta Ta Ta Ni Ni Ta Ta Ta Ta Ni Ni Ta Ta Ta Ta Ni Ni Ta Ta Ta Ta Ni Ni Ta Ta Ta Ta Ni Ni Ta Ta Ta Ba Pd Pd Ba Ba Pd Pd Ba Ba Pd Pd Ba Ba Pd Pd Ba", "substrate_atoms": 36, "positions_from_the_learned_potential_A": [[2.41, 2.18, 6.74], [1.21, 4.36, 7.2], [3.62, 4.36, 7.2], [4.83, 2.18, 8.08], [2.41, 3.57, 9.41], [2.41, 0.8, 9.41], [0.0, 2.18, 10.78], [3.62, 4.36, 11.56], [1.21, 4.36, 11.56], [2.42, 2.18, 12.35], [0.0, 3.56, 13.72], [0.0, 0.8, 13.72], [2.42, 2.18, 15.12], [1.21, 4.36, 15.87], [3.62, 4.36, 15.85], [0.04, 2.18, 16.8], [2.48, 3.57, 17.94], [2.48, 0.79, 17.94], [4.83, 6.54, 6.74], [3.62, 0.0, 7.2], [1.21, 0.0, 7.2], [2.41, 6.54, 8.08], [4.83, 7.93, 9.41], [4.83, 5.16, 9.41], [2.42, 6.54, 10.78], [1.21, 8.72, 11.56], [3.62, 8.72, 11.56], [4.83, 6.54, 12.35], [2.41, 7.92, 13.72], [2.42, 5.16, 13.72], [4.83, 6.54, 15.12], [3.62, 0.0, 15.86], [1.21, 8.72, 15.87], [2.38, 6.54, 16.79], [4.76, 7.93, 17.94], [4.76, 5.15, 17.94], [3.55, 0.02, 29.1], [1.13, 6.56, 28.09], [3.54, 6.57, 26.71], [1.13, 0.02, 25.87], [3.63, 6.57, 23.35], [1.1, 0.01, 22.65], [3.63, 0.0, 20.38], [0.83, 2.18, 20.4], [3.55, 4.38, 29.1], [1.13, 2.2, 28.09], [3.54, 2.21, 26.71], [1.13, 4.38, 25.87], [3.47, 2.2, 23.32], [1.09, 4.38, 22.66], [3.64, 4.37, 20.37], [1.58, 6.54, 20.41]], "relaxed_positions_A": [[2.41, 2.18, 6.74], [1.21, 4.36, 7.2], [3.62, 4.36, 7.2], [4.83, 2.18, 8.08], [2.41, 3.57, 9.41], [2.41, 0.8, 9.41], [0.0, 2.18, 10.78], [3.62, 4.36, 11.56], [1.21, 4.36, 11.56], [2.42, 2.18, 12.35], [0.01, 3.56, 13.73], [0.01, 0.8, 13.73], [2.43, 2.18, 15.15], [1.22, 4.36, 15.89], [3.64, 4.36, 15.89], [0.05, 2.18, 16.86], [2.49, 3.57, 18.01], [2.49, 0.79, 18.01], [4.83, 6.54, 6.74], [3.62, 0.0, 7.2], [1.21, 0.0, 7.2], [2.41, 6.54, 8.08], [4.83, 7.93, 9.41], [4.83, 5.16, 9.41], [2.42, 6.54, 10.78], [1.21, 8.72, 11.56], [3.62, 8.72, 11.56], [4.83, 6.54, 12.35], [2.42, 7.93, 13.73], [2.42, 5.16, 13.73], [4.85, 6.54, 15.14], [3.64, 0.0, 15.89], [1.22, 8.72, 15.89], [2.4, 6.54, 16.85], [4.82, 7.93, 18.0], [4.82, 5.15, 18.0], [3.37, 0.01, 29.31], [0.96, 6.55, 28.3], [3.37, 6.56, 26.92], [0.95, 0.01, 26.08], [3.42, 6.55, 23.59], [0.75, -0.01, 22.79], [3.74, -0.02, 20.39], [0.93, 2.19, 20.55], [3.37, 4.37, 29.31], [0.96, 2.19, 28.3], [3.37, 2.2, 26.92], [0.95, 4.37, 26.08], [3.32, 2.19, 23.49], [0.74, 4.39, 22.79], [3.74, 4.4, 20.39], [1.6, 6.55, 20.57]], "largest_force_eV_per_A": 0.044}, "run_times": ["structure search with the learned potential PET-MAD and D3 (52 atoms): 105 s on 16 vCPUs (AMD EPYC).", "r²SCAN+rVV10 relaxation of a slab in our DFT code, 4 runs (16 to 52 atoms): 47 to 389 s each on 16 vCPUs (AMD EPYC).", "r²SCAN+rVV10 single point of a slab in our DFT code, 4 runs (16 to 52 atoms): 43 to 670 s each on 16 vCPUs (AMD EPYC, Intel Xeon).", "r²SCAN+rVV10 relaxation of a slab in our DFT code, 3 runs (36 atoms): 38 to 63 s each on 16 vCPUs (AMD EPYC, Intel Xeon).", "r²SCAN+rVV10 single point of a slab in our DFT code, 3 runs (36 atoms): 35 to 85 s each on 16 vCPUs (AMD EPYC)."]}